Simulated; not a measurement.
{"formula": "CrFe2Pd9", "space_group": "P4/mmm", "property": "magnetic ground state among collinear orders", "method": {"name": "r²SCAN", "program": "dft", "known_error": "On metals of V to Ni other than oxides and halides in our tests, it told rightly whether a magnet has a net moment or is an antiferromagnet in 82 of 96, made strong magnets' net moments 14% too large on average, and gave moments to 13 of 22 that have no magnetic order. Its competing phases and elements may have used any of our builds. Put on one zero, their energies agreed within 0.13 meV per atom in nine of ten, but about one magnetic run in fifty ended in another state."}, "notes": ["The moments are spins alone, and a site's is that within a sphere whose radius is about 0.4 of its atom's shortest bond.", "A label such as Pd1 counts that element's sites, in the structure's order.", "Moments that are too large can reverse the polarisation's sign, as they do in iron.", "r²SCAN puts the magnetic metals Cr, Fe and Co too low in energy beside many of their compounds, so one that has been made can seem unstable, most of all where that element is among its competing phases.", "In our tests r²SCAN made most magnetic metals' net moments too large, a few by over half. A weak moment can be several times too large, and even a large one may not be real."], "caution": "Some of these results are doubtful; see the notes after them.", "values": {"magnetic_order": "ferrimagnetic", "kind_of_order_is_decided_in_this_method": false, "net_moment_μB_per_formula_unit": 5.46, "magnetisation_T": 0.37, "site_moments_μB": {"Cr": -3.47, "Fe": 3.54, "Pd1": 0.15, "Pd2": 0.34, "Pd3": 0.33, "Pd4": 0.25}, "spin_polarisation_at_fermi_level_percent": -58, "list_of_orders": [{"order": "parallel spins", "energy_meV_per_magnetic_atom": 0}, {"order": "the ground state's order (spins opposed in none of the Cr–Cr pairs at 3.87 Å, all of the Cr–Fe pairs at 3.88 Å and none of the Fe–Fe pairs at 3.89 Å)", "energy_meV_per_magnetic_atom": 1.0}, {"order": "spins opposed in all of the Cr–Cr pairs at 3.87 Å, none of the Cr–Fe pairs at 3.88 Å and none of the Fe–Fe pairs at 3.89 Å", "energy_meV_per_magnetic_atom": 13.4}]}, "structure": {"cell": {"a": 3.876, "c": 11.608}, "sites": [["Cr", "1a", 0, 0, 0], ["Fe", "2g", 0, 0, 0.3333], ["Pd", "1c", 0.5, 0.5, 0], ["Pd", "2e", 0, 0.5, 0.5], ["Pd", "2h", 0.5, 0.5, 0.3351], ["Pd", "4i", 0, 0.5, 0.1715]], "relaxed_in": "r²SCAN", "starting_structure": "a calculated one from the Alexandria database"}, "ground_state": {"method": "r²SCAN", "program": "dft", "energy_above_hull_meV_per_atom": 16}, "notes_on_the_results": {"notes": ["By their coarse meshes of k-points, the list's energies can be several meV off.", "The polarisation is averaged over about 0.1 eV, and is negative since it favours the minority spin.", "The magnetic order is undecided, since the lowest states are too close to rank with confidence. One of them has a net moment of 12.7 μB per formula unit, and the values are for another. Spins are opposed in all of the Cr–Fe pairs at 3.87 Å and in none of the Fe–Fe pairs at 3.88 Å.", "This is the lowest state found from 15 collinear starts. The list's distances and energies, per Cr or Fe atom, are from rougher runs with fewer k-points, on the structure relaxed from parallel spins. With the two compared states relaxed and with the full k-points, this state lies 0.3 meV per Cr or Fe atom below parallel spins. The list leaves out further states, from +18.9 up."]}}